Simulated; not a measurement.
{"formula": "Ce2FeIr3Si4", "space_group": "P-4m2", "property": "plasma frequency and Fermi velocity", "method": {"name": "r²SCAN", "program": "The DFT code and BoltzTraP2 26.3.1", "known_error": "In our tests on 28 metals, its plasma frequencies missed the measured ones by 13% in the median and were mostly too high, most of all in the magnets Fe and FeSn, at 1.7 and 2.6 times the measured."}, "notes": ["BoltzTraP2 interpolated the bands from 10056 irreducible k-points. The sums over the Fermi surface are at 300 K, without spin–orbit coupling, averaged over magnetic domains. The plasma frequency is Drude's, unscreened. All electrons are taken to have one mean free path λ, which isn't calculated. Correlations that make electrons heavier are left out.", "These are the figures of the magnetic order that is given, and can change much with that order.", "Where Ce's 4f states lie at the Fermi level, their correlation can make the real velocity and plasma frequency far lower.", "The remaining notes are on the crystal's structure and ground state.", "r²SCAN leaves the 4f electron of trivalent Ce at the Fermi level, which can make an insulator a metal. A partly filled 4f shell has several states in r²SCAN, and a calculation can end in one that is up to 0.1 eV per atom above the lowest.", "r²SCAN can give a metal moments that are too large, or that the real one lacks, and can choose the wrong order."], "caution": "The crystal's structure or ground state is in some doubt; see the notes after the results.", "structure": {"cell": {"a": 4.088, "c": 9.989}, "sites": [["Ce", "2g", 0, 0.5, 0.2432], ["Fe", "1a", 0, 0, 0], ["Ir", "1b", 0.5, 0.5, 0], ["Ir", "1c", 0.5, 0.5, 0.5], ["Ir", "1d", 0, 0, 0.5], ["Si", "2g", 0, 0.5, 0.6266], ["Si", "2g", 0, 0.5, 0.8821]], "relaxed_in": "r²SCAN", "starting_structure": "a calculated one, made by putting other elements into a structure from the Materials Project or the Crystallography Open Database and relaxing it with the learned potential PET-OMat"}, "values": {"plasma_frequency_eV": 1.52, "rms_fermi_velocity_1e5_m_per_s": 1.84, "resistivity_times_mean_free_path_1e-16_ohm_m2": 45.3, "lowest_plasma_frequency_eV": 1.34, "highest_plasma_frequency_eV": 1.82, "resistivity_times_mean_free_path_along_best_axis_1e-16_ohm_m2": 36.7, "resistivity_times_mean_free_path_along_worst_axis_1e-16_ohm_m2": 51.3}, "ground_state": {"method": "r²SCAN", "program": "dft", "energy_above_hull_meV_per_atom": 0, "magnetic_order": "antiferromagnetic", "kind_of_order_is_decided_in_this_method": false}, "notes_on_the_results": {"notes": ["The plasma frequency is 1.34 eV in the ab plane and 1.82 along c, with a root mean square of 1.52. On their own k-mesh, these sums have 0.44 states per eV and atom at the Fermi level.", "The resistivity times λ is 51.3 × 10⁻¹⁶ Ω m² in the ab plane and 36.7 along c, with a harmonic mean of 45.3.", "The remaining notes are on the crystal's structure and ground state.", "The magnetic order is undecided, since the lowest states are too close to rank with confidence."]}, "run_times": {"this_property": ["r²SCAN single point with band energies, 46 runs (20 atoms, 288 k-points, spin-polarised): from 1.7 min to 6.9 min (both of those: bands at 383 k-points) on 16 vCPUs, summing to 3.1 h.", "BoltzTraP2, band interpolation and Boltzmann transport, 4 runs (20 atoms, 26 bands): from 4 s (180 irreducible k-points) to 15 s (1,241 irreducible k-points) on 4 vCPUs (AMD EPYC), summing to 30 s.", "BoltzTraP2, band interpolation and Boltzmann transport, 2 runs (20 atoms, 26 bands): 39 s (3,449 irreducible k-points) and 5.3 min (10,056 irreducible k-points) on 32 vCPUs.", "Together these used 52 vCPU-hours."]}}